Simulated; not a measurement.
{"title": "A matched pair for the selective deposition of Al: AlH₃(NMe₃), with BuSH as the inhibitor, on TiN(100) and on SiO₂", "precursor": "AlH₃(NMe₃) [trihydrido(trimethylamine)aluminium]", "inhibitor": "BuSH [butanethiol]", "co-reactant": "H₂ [hydrogen]", "series": ["Selective deposition: each precursor, after BuSH [butanethiol], on two surfaces. The first is bare TiN(100), and the second is amorphous SiO₂ with 4.1 OH per nm²"], "method": "Plane-wave PAW DFT, on periodic slabs. Learned potentials quenched any glass and proposed the poses and paths, and r²SCAN+rVV10 refined the lowest, so it gives the structures, bond lengths and charges. The other functionals' energies are single points on those structures, with hybrids only where the slab has a gap. A lower pose or path may exist, and only a few sorts of first reaction were searched. On a layer those were up to three sorts at what is left of the surface, and one attack on the inhibitor.", "known_errors": "Such calculations failed our test of whether they predict a measured selectivity. A kinetic rule, which we fixed beforehand, turned their energies into a call of growth on one surface, on the other, or with no selectivity. It was right for 22 of 50 published cases (44%), where always saying “no selectivity” is right for 25. Of the 25 selective cases it got 6 and had 3 backwards, and it called 9 of the other 25 selective. Where all the functionals agreed it was right for 19 of 38. On 24 further cases it got 11, as does that same guess. This tests the slabs, the energies and that rule together, and says nothing of any one energy's accuracy. The simpler comparisons of rates that are given here weren't tested themselves, and neither they nor the methods' agreement should be read as a forecast of whether or where a film grows. Each surface is one small, ideal patch, which is taken to stay as it is. A rate is that of the most reactive site that was found, however scarce, so a face with few such sites can seem as reactive as one with many. Steps, grain boundaries, dirt, later reactions, the precursor's decomposition in the gas and the growth of nuclei are left out, so a ratio of first steps' rates isn't a film's selectivity. This method's transition states missed our check against measurements: r²SCAN+rVV10 put 18 of 19, mostly of small molecules on silicon and metals, lower against the gas than experiments do, and was off by 0.38 eV on average (76% of their mean size, or 3.7 decades in a rate at 250 °C), and rev-vdW-DF2 by 0.30 eV (59%). A second check judged r²SCAN+rVV10's mean errors by pass marks that we fixed beforehand. Its measurements are mostly of small molecules, and its desorptions mostly of weakly bound ones, near 200 K. The 55 free-energy barriers to desorption from metals were 22% off, mostly too high, which passes, but is no better than guessing one value for all (rev-vdW-DF2 was 30% off, mostly too low, and misses). Without Au and Ag r²SCAN+rVV10's error is 32%, which would miss. The 31 on bare oxides and graphite were 18% off, which passes (rev-vdW-DF2 was 29% off, and misses). The 20 prefactors of desorption were 1.5 decades off, mostly too high, which only just passes, but is no better than guessing one value for all. The 16 free-energy barriers to a first reaction on metals were 26% off, mostly too low, which misses (rev-vdW-DF2 was 26% off, mostly too low, and misses). The 14 free-energy barriers to a layer's decomposition on metals were 51% off, mostly too high, which misses, and is no better than guessing one value for all (rev-vdW-DF2 was 50% off, and misses). The worst was four times too high, in a perfect layer that left its fragments no free site, and 3 more layers gave no value. The 10 chances that a precursor reacts at a collision were 4.2 decades off, too high in 8, which misses, and is no better than guessing one value for all (rev-vdW-DF2 was 4.0 decades off, too high in 8, and misses). About half of those references are our estimates from the dose that saturates a face, whereas the calculation is for its best site. The 12 chances that H₂ or CH₄ reacts at a collision with a metal were 1.6 decades off, too high in 12, which passes (rev-vdW-DF2 was 1.0 decades off, too high in 10, and passes). The 43 full layers' densities were 27% off, which misses. On metals the outcome was right for 42 of 43 molecules that react on heating, and 18 of 27 that leave whole, which misses. Another 5 of its slowest cases hadn't ended. No rate was checked for a precursor of Mo, Ru or Hf, on a native oxide, or for any precursor on a layer. The SiO₂ slab isn't in its lowest form. The values here count from the slab as it was prepared, unless they say otherwise.", "definitions": "Energies are electronic ones, in eV, with no zero-point term. A binding energy, a top and a reaction energy count from the surface and the molecule apart, and are negative where they lie lower. A reaction's top is its highest saddle, or what stands in for one, and its products may lie higher still. Its barrier is that top above the whole molecule's bound state, as it's given. No barrier was searched between that state and the gas or a path's start, so the desorption barrier is taken as the binding's size. A reaction's values are those of the site where its path was followed, and its product may lie lower at another. A table of the fastest reaction's rates takes each method's own fastest at each temperature. But on a layer each reaction's way in from the gas was followed too, and gives the top where it's the harder step. A layer's loss counts from the intact layer, with any co-reactant apart. It's that of one of the better-held molecules, so a weaker one may go sooner, and the last ones later. A method that has no value for it is given r²SCAN+rVV10's in the fates. Those and the uptakes are a freshly dosed layer's, before any co-reactant. A star marks what is bound to the surface, and ·H a molecule or ligand that has taken up a hydrogen.", "rates": {"about": "Rates are by transition-state theory, from each named method's energies on r²SCAN+rVV10's structures, with a value for each temperature. The spread is the range of the methods' logarithms. rev-vdW-DF2 and optB88-vdW are close kin, so their agreement shows little. Gases are ideal, with their translation, rigid rotation, symmetry number and spin. Calculated vibrations are r²SCAN+rVV10's harmonic ones, of the whole molecule and of the surface's light atoms that it engages. A small imaginary one counts as real, and any under 50 cm⁻¹ is raised to that. Estimated vibrations come from a rule of ours, which turns a gas's rigid motions into soft vibrations and is fitted to calculated ones, so their prefactors are only typical ones. On 919 calculated states, most of them outside that fit, it misses the free energy's thermal part by 12% on average (about 13-fold in a rate at 280 °C), and by far more with bulky ligands, so it's shifted to match a like calculated state where there is one. For a bulky precursor that is bonded or reacting on an insulator's layer, that shift instead comes from fits of ours to how tightly its structure is held, made on about 4,000 calculated states. With each face left out in turn, they miss those states' thermal part by 5% on average (about threefold in a rate at 250 °C). They're less sure in the most crowded states, and at a top that is no saddle. On a conductor's layer the same fits are used, and are less sure, since they were made on insulators. They're corrected there by half of their mean miss on the clean face, for that precursor or else for others. Every site is taken to cover 0.2 nm², to match the calculated one, to ignore its neighbours and to trap each molecule that strikes it while it's empty. Desorption follows from that by detailed balance. “At once” marks a constant over kT/h, about 10¹³ s⁻¹, where this theory fails and no spread is given. A reaction's rate is how fast an unreacted site is converted for good, if that were its only reaction. A product can fall back until its by-product leaves, or until a further step uses it up, which is assumed to take a second. Only the time that a site spends unreacted is counted, so a rate can exceed that step's. A layer's group that leaves as a molecule counts as lost only once it's in the gas. An H atom that splits off an arriving molecule on a metal is assumed not to return. The rate includes the wait for a molecule, so it can't exceed the collisions, and methods that all reach that limit may still differ on the barrier. Tunnelling, other conformers and a weakly bound molecule's free gliding are left out, so the spread isn't the whole error. These are single steps on an ideal face, and not rates of growth.", "celsius": [150, 250, 350], "pressures_Pa": {"precursor": 10, "inhibitor": 100, "co-reactant": 100}}, "surfaces": {"TiN(100)": {"is": "bare TiN(100)", "work_function_eV": {"r²SCAN+rVV10": 2.79}}, "SiO₂": {"is": "amorphous SiO₂ with 4.1 OH per nm²", "note": "This is one patch of 1.5 nm² of one glass, whose sites differ from each other and from other patches'. It has strained small rings, and hollows about 5 Å deep.", "slab's_band_edges_from_the_vacuum_eV": {"r²SCAN+rVV10": {"highest_filled": -8.15, "lowest_empty": -1.93}, "HSE06-D3(BJ)": {"highest_filled": -9.09, "lowest_empty": -1.75}}}}, "precursor_on_the_clean_surfaces": {"TiN(100)": {"cell": "1.16 nm², 104 atoms before the gas, 3×3 k-points and 510 eV", "doubts": ["Some of these results are doubtful; see the notes after them."], "whole_molecule": {"held_by": "1 bond between its Al and the face's N and 2 bonds between its H and the face's Ti", "shortest_distances_Å": {"its Al to the face's N": 1.99, "its H to the face's Ti": 1.93}, "its_most_stretched_bond": "Al–N, by 5%", "bader_charge_of_the_bound_molecule_e": 0.13, "binding_energy_eV": {"r²SCAN+rVV10": -2.12, "rev-vdW-DF2": -1.87, "optB88-vdW": -1.94, "spread": "0.25 eV (12%)"}, "vibrations": "calculated", "desorption": {"log10_prefactor_per_second_at_250_C": 17.8, "log10_rate_constant_per_second": {"r²SCAN+rVV10": [-6.0, -1.4, 1.7], "rev-vdW-DF2": [-2.9, 1.1, 3.7], "optB88-vdW": [-3.8, 0.3, 3.1], "spread": [3.1, 2.5, 2.0]}}}, "fastest_reaction_by_r²SCAN+rVV10_at_250_C": {"equation": "AlH₃(NMe₃) → AlH₃* + NMe₃*, and then C₃H₉N leaves to the gas", "doubts": ["Some of these results are doubtful; see the notes after them."], "sort": "scission of its Al–NMe₃ bond", "lengths_at_its_top_Å": {"Al–N, parting": 3.69}, "reaction_energy_with_the_by_product_in_the_gas_eV": {"r²SCAN+rVV10": -1.14, "rev-vdW-DF2": -0.99, "optB88-vdW": -1.0, "spread": "0.15 eV (13%)"}, "desorption_barrier_of_the_by_product_eV": {"r²SCAN+rVV10": 1.22, "rev-vdW-DF2": 1.06, "optB88-vdW": 1.19, "spread": "0.16 eV (13%)"}, "vibrations": "calculated", "log10_prefactor_per_second_at_250_C": 13.9, "notes_on_the_results": {"doubts": ["Another proposed path, which might be lower, came to nothing in DFT.", "Its saddle is very loose, or another motion's.", "Its by-product was taken away and the rest relaxed. A short scan of any bond that held it met nothing harder than the reaction itself, but no saddle was searched for, so the rate is an upper limit."]}}, "other_reactions": [{"equation": "AlH₃(NMe₃) → AlH₂(NMe₃)* + H*", "r²SCAN+rVV10": {"reaction_energy_eV": -1.22}, "notes_on_the_results": {"doubts": ["At 250 °C its product mostly falls back."]}}], "notes_on_the_results": {"doubts": ["The program warned of the electronic state or energy of the bound molecule (density in vacuum)."]}}, "SiO₂": {"cell": "1.45 nm², 101 atoms before the gas, 1×1 k-points and 540 eV", "whole_molecule": {"held_by": "2 dihydrogen bonds between its H and the face's H", "shortest_distances_Å": {"its H to the face's H": 1.48}, "bader_charge_of_the_bound_molecule_e": 0.13, "binding_energy_eV": {"r²SCAN+rVV10": -1.17, "rev-vdW-DF2": -1.14, "optB88-vdW": -1.37, "HSE06-D3(BJ)": -1.29, "ωB97M-V": -1.14, "spread": "0.23 eV (20%)"}, "vibrations": "calculated", "desorption": {"log10_prefactor_per_second_at_250_C": 16.8, "log10_rate_constant_per_second": {"r²SCAN+rVV10": [4.4, 6.8, 8.4], "rev-vdW-DF2": [4.8, 7.1, 8.6], "optB88-vdW": [2.0, 4.9, 6.8], "HSE06-D3(BJ)": [3.0, 5.7, 7.4], "ωB97M-V": [4.8, 7.1, 8.6], "spread": [2.8, 2.2, 1.8]}}}, "fastest_reaction_by_r²SCAN+rVV10_at_250_C": {"equation": "O–H* + AlH₃(NMe₃) → O–AlH₂(NMe₃)* + H₂", "sort": "exchange of its H with the face's O–H", "lengths_at_its_top_Å": {"O–H, parting": 1.19, "Al–H, parting": 1.77, "H–H, forming": 1.06, "Al–O, forming": 2.05}, "reaction_energy_with_the_by_product_in_the_gas_eV": {"r²SCAN+rVV10": -2.27, "rev-vdW-DF2": -2.23, "optB88-vdW": -2.45, "HSE06-D3(BJ)": -2.25, "ωB97M-V": -2.21, "spread": "0.24 eV (11%)"}, "desorption_barrier_of_the_by_product_eV": {"r²SCAN+rVV10": 0.07, "rev-vdW-DF2": 0.07, "optB88-vdW": 0.1, "HSE06-D3(BJ)": 0.09, "ωB97M-V": 0.08, "spread": "0.03 eV"}, "vibrations": "calculated", "log10_prefactor_per_second_at_250_C": 11.8}, "other_reactions": [{"equation": "AlH₃(NMe₃) → AlH₃* + NMe₃", "doubts": ["Some of these results are doubtful; see the notes after them."], "r²SCAN+rVV10": {"reaction_energy_with_the_by_product_in_the_gas_eV": 0.27}, "notes_on_the_results": {"doubts": ["Its saddle is very loose, or another motion's."]}}]}}, "inhibitor_on_the_clean_surfaces": {"TiN(100)": {"cell": "1.16 nm², 104 atoms before the gas, 3×3 k-points and 510 eV", "whole_molecule": {"held_by": "1 bond between its S and the face's Ti", "shortest_distances_Å": {"its S to the face's Ti": 2.68}, "bader_charge_of_the_bound_molecule_e": -0.04, "binding_energy_eV": {"r²SCAN+rVV10": -1.06, "rev-vdW-DF2": -0.93, "optB88-vdW": -1.07, "spread": "0.14 eV (13%)"}, "vibrations": "calculated", "desorption": {"log10_prefactor_per_second_at_250_C": 17.6, "log10_rate_constant_per_second": {"r²SCAN+rVV10": [6.0, 8.3, 9.8], "rev-vdW-DF2": [7.6, 9.6, 10.8], "optB88-vdW": [5.9, 8.2, 9.7], "spread": [1.7, 1.4, 1.1]}}}, "fastest_reaction_by_r²SCAN+rVV10_at_250_C": {"equation": "BuSH → SBu* + H*, by S–H scission, with the H going to the face's N", "doubts": ["Some of these results are doubtful; see the notes after them."], "sort": "scission of its S–H bond at the face's N", "lengths_at_its_top_Å": {"S–H, parting": 1.55, "H–N, forming": 1.45}, "bader_charge_of_the_gas's_atoms_at_its_end_e": -0.27, "vibrations": "calculated and estimated", "log10_prefactor_per_second_at_250_C": 13.4, "notes_on_the_results": {"doubts": ["By r²SCAN+rVV10 at 250 °C its H could return within a second, so its rate holds only if that H is carried off."]}}, "other_reactions": [{"equation": "BuSH → SBu* + H*, by S–H scission, on the face's metal atoms"}, {"equation": "BuSH → SH* + C₄H₉*"}]}, "SiO₂": {"cell": "1.45 nm², 101 atoms before the gas, 1×1 k-points and 540 eV", "whole_molecule": {"held_by": "2 hydrogen bonds between its S and the face's H", "shortest_distances_Å": {"its S to the face's H": 2.17}, "bader_charge_of_the_bound_molecule_e": 0.09, "binding_energy_eV": {"r²SCAN+rVV10": -0.94, "rev-vdW-DF2": -0.9, "optB88-vdW": -1.14, "HSE06-D3(BJ)": -1.03, "ωB97M-V": -0.94, "spread": "0.24 eV (26%)"}, "vibrations": "calculated", "desorption": {"log10_prefactor_per_second_at_250_C": 17.4, "log10_rate_constant_per_second": {"r²SCAN+rVV10": [7.6, 9.5, 10.8], "rev-vdW-DF2": [8.1, 9.9, 11.1], "optB88-vdW": [5.2, 7.5, 9.1], "HSE06-D3(BJ)": [6.5, 8.6, 10.0], "ωB97M-V": [7.6, 9.5, 10.8], "spread": [2.9, 2.4, 2.0]}}}, "fastest_reaction_by_r²SCAN+rVV10_at_250_C": {"equation": "OH* + BuSH → SBu* + H₂O", "sort": "condensation of its S–H with the face's O–H group", "lengths_at_its_top_Å": {"S–H, parting": 1.68, "Si–O, parting": 1.74, "H–O, forming": 1.16, "Si–S, forming": 2.47}, "desorption_barrier_of_the_by_product_eV": {"r²SCAN+rVV10": 0.2, "rev-vdW-DF2": 0.06, "optB88-vdW": 0.13, "HSE06-D3(BJ)": 0.06, "ωB97M-V": 0.17, "spread": "0.14 eV (70%)"}, "vibrations": "calculated", "log10_prefactor_per_second_at_250_C": 11.9}, "other_reactions": [{"equation": "BuSH → SBu* + H*, by S–H scission, opening one of the face's Si–O bonds", "notes_on_the_results": {"doubts": ["At 250 °C its product mostly falls back.", "A path with a saddle 0.12 eV lower was passed over, for its poorer product or its other stages."]}}]}}, "inhibitor_layers": {"TiN(100)": {"form": "a layer of C₄H₉S from BuSH, held by S–Ti bonds (BuSH → C₄H₉S* + ½ H₂)", "doubts": ["Some of these results are doubtful; see the notes after them."], "molecules_in_the_cell": 10, "molecules_per_nm2": 5.6, "height_Å": 7.6, "bonds_to_the_face": {"S–Ti": {"for_each_molecule": 1.8, "mean_Å": 2.59}}, "share_of_the_face_hidden_from_above": 1.0, "widest_opening_from_above_Å": 0.1, "widest_opening_with_one_missing_Å": 0.3, "energy_of_adding_the_first_eV": {"r²SCAN+rVV10": -1.57, "rev-vdW-DF2": -1.33, "optB88-vdW": -1.49, "spread": "0.24 eV (15%)"}, "loss_by_heat": {"equation": "C₄H₉S* → C₄H₉* + S*", "doubts": ["Like thiolates on this face pass their alkyl to a neighbour's S, over far lower tops. No such path was calculated here, so the layer may go sooner than this.", "Some of these results are doubtful; see the notes after them."], "reaction_energy_eV": {"r²SCAN+rVV10": 2.25, "rev-vdW-DF2": 2.47, "optB88-vdW": 2.38, "spread": "0.22 eV (10%)"}, "vibrations": "calculated and estimated", "notes_on_the_results": {"doubts": ["By r²SCAN+rVV10 at 250 °C its product mostly falls back, so its rate of crossing is an upper limit on its decomposing by this path.", "A stretch of its way has no located saddle, and a higher one may lie there.", "In C₄H₉S* → C₄H₉* + S* nothing was followed to the gas. Its products lie where the path ended, which may be far above their lowest places. So the molecule may decompose nearly as fast as it crosses that top.", "The layer is crowded, in that its weakest molecule gains up to 0.6 eV less than a lone one in r²SCAN+rVV10. Any one molecule's loss can relieve that, so a fast loss may only thin the layer."]}}, "loss_by_H₂": {"equation": "C₄H₉S* + H₂ → BuSH + H* (one of its paths)", "doubts": ["Some of these results are doubtful; see the notes after them."], "vibrations": "calculated", "notes_on_the_results": {"doubts": ["A stretch of its way has no located saddle, and a higher one may lie there.", "This is of H₂'s binding. No bound state of the whole molecule was found.", "The layer is crowded, in that its weakest molecule gains up to 0.6 eV less than a lone one in r²SCAN+rVV10. Any one molecule's loss can relieve that, so a fast loss may only thin the layer."]}}, "notes_on_the_results": {"doubts": ["The program warned of the cell with 8 molecules (density in vacuum).", "The program warned of the cell with 10 molecules (density in vacuum).", "The program warned of the cell with 11 molecules (density in vacuum)."]}}, "SiO₂": {"form": "a layer of C₄H₉S from BuSH, held by S–Si bonds, in place of some of the face's OH (BuSH + OH* → C₄H₉S* + H₂O)", "molecules_in_the_cell": 5, "molecules_per_nm2": 3.4, "height_Å": 3.5, "bonds_to_the_face": {"S–Si": {"for_each_molecule": 1.0, "mean_Å": 2.11}}, "share_of_the_face_hidden_from_above": 0.94, "widest_opening_from_above_Å": 1.6, "widest_opening_with_one_missing_Å": 2.4, "face's_protons_left_in_the_cell": {"O–H": 1}, "energy_of_adding_the_first_eV": {"r²SCAN+rVV10": 0.24, "rev-vdW-DF2": 0.19, "optB88-vdW": 0.06, "HSE06-D3(BJ)": 0.06, "ωB97M-V": 0.2, "spread": "0.18 eV (75%)"}, "notes_on_the_results": {"doubts": ["By r²SCAN+rVV10 this form wouldn't be taken up in 100 s at 100 Pa and then stay for a second, between 100 and 300 °C, so the layer may not form.", "At 200 °C, with the inhibitor at 100 Pa and what it gives off at 0.1 Pa, this layer's free energy is about 1.7 eV a cell above that of the clean face, by r²SCAN+rVV10 and a lone molecule's thermal terms. So it would fill only with more of the inhibitor, or less of that gas."]}}}, "precursor_on_a_full_layer": {"SiO₂": "It wasn't calculated, since this layer isn't shown to stay at any of these temperatures, by any of the methods."}, "precursor_on_a_layer_with_one_molecule_missing": {"TiN(100)": {"not_searched": ["The clean face's reaction AlH₃(NMe₃) → AlH₂(NMe₃)* + H* wasn't searched here.", "The products of scission of its Al–NMe₃ bond didn't keep their bonds as DFT relaxed them."], "whole_molecule": {"held_by": "no bond or hydrogen bond, going by distances", "shortest_distances_Å": {"its Al to an inhibitor's H": 2.76}, "height_of_its_Al_above_the_undisturbed_layer's_highest_heavy_atom_Å": 1.6, "bader_charge_of_the_bound_molecule_e": 0.03, "binding_energy_eV": {"r²SCAN+rVV10": -0.36, "rev-vdW-DF2": -0.35, "optB88-vdW": -0.51, "spread": "0.16 eV (44%)"}, "vibrations": "estimated", "desorption": {"log10_rate_constant_per_second": {"r²SCAN+rVV10": ["at once", "at once", "at once"], "rev-vdW-DF2": ["at once", "at once", "at once"], "optB88-vdW": [11.6, 12.6, "at once"]}}}, "notes_on_the_results": {"doubts": ["The search met a form of the layer that lies 0.19 eV below the one that it was given, and its energies count from that."]}}, "SiO₂": "It wasn't calculated, since this layer isn't shown to stay at any of these temperatures, by any of the methods."}, "comparison": {"about": "These are calculated steps on ideal slabs, and no forecast of whether or where a film grows, even where the methods agree. A rule that we built on such steps called 22 of 50 published cases of selective deposition rightly (44%), where always saying “no selectivity” gets 25. What follows comes from the same states as the rates above. The precursor's uptake is how often an empty site gains it for at least a second. Where the bound molecule stays that long, every collision is assumed to count, less any that a calculated saddle before that state turns back. Otherwise it's the collisions times the chance of its likeliest reaction that leaves its central atom there. It has a range where a product can fall back or carry that atom off, or where the whole molecule, if it ignored its neighbours, would fill most sites but leaves within a second, as the further step that uses that state up takes a second or no time. Where r²SCAN+rVV10 has a by-product leave within that second, its calculated exit is the further step, and gives no range. By our own criterion the inhibitor stays where a lone molecule takes the layer's form within 100 s at 100 Pa, and then can't return to the gas within a second. A form that loses an H to a metal, or an acidic one to a bare metallic nitride's N or a metal's adsorbed O (whose hop to the metal is assumed), stays instead unless it's over 0.2 eV uphill in free energy, with that H adsorbed or gone as H₂ at 0.1 Pa, and always where we lack the H's energy. The layer is then taken to be complete, unless heat removes one of its molecules, or takes one over the top of a scission on a metal (other than a β hydrogen's), within a second, which may only thin it, and the precursor then has no rate. Nor has it where a form that wouldn't last crosses such a top, or loses one of two fragments other than H, sooner than it returns to the gas. Otherwise, where no form stays the surface is taken to be clean, though a few molecules may still break there, and where only another form does, whose layer wasn't calculated, the precursor has no rate. A layer is full by our own cut-off on what a further molecule gains, and a missing molecule's site is as it was before the inhibitor came. Further bonds, cross-links and reactions of a molecule's leftover ligands are left out, and only a few sorts of loss were searched. A form that has given off a by-product is assumed not to return, though on a hydroxylated oxide it might, by taking a neighbouring OH's proton.", "the_inhibitor's_fate": {"TiN(100)": {"note": "These leave out a possible way of decomposing, which wasn't searched.", "r²SCAN+rVV10": ["stays", "stays", "stays"], "rev-vdW-DF2": ["stays", "stays", "stays"], "optB88-vdW": ["stays", "stays", "stays"]}, "SiO₂": {"r²SCAN+rVV10": ["reacts too slowly to stay", "reacts too slowly to stay", "reacts too slowly to stay"], "rev-vdW-DF2": ["reacts too slowly to stay", "reacts too slowly to stay", "reacts too slowly to stay"], "optB88-vdW": ["reacts too slowly to stay", "reacts too slowly to stay", "reacts too slowly to stay"], "HSE06-D3(BJ)": ["reacts too slowly to stay", "reacts too slowly to stay", "reacts too slowly to stay"], "ωB97M-V": ["reacts too slowly to stay", "reacts too slowly to stay", "reacts too slowly to stay"]}}, "log10_of_the_precursor's_uptake_on_TiN(100)_over_that_on_SiO₂": {"without the inhibitor": {"r²SCAN+rVV10": [0.0, 0.0, 0.1], "rev-vdW-DF2": [0.0, 0.0, 0.2], "optB88-vdW": [0.0, 0.0, 0.0], "spread": [0.0, 0.0, 0.2]}}, "at_250_C": {"the inhibitor": "By r²SCAN+rVV10, on TiN(100) the inhibitor stays, and on SiO₂ it reacts too slowly to stay. On TiN(100) the layer's form lasts only if the H that it loses is carried off. On TiN(100) the layer may decompose far sooner than calculated, by a scission that wasn't searched.", "without the inhibitor": "By r²SCAN+rVV10, on TiN(100) the precursor binds by 2.1 eV and stays, and is assumed to be taken up at every collision, which is an upper limit, as any barrier on its way in is left out. On SiO₂ the precursor is taken up by reacting (O–H* + AlH₃(NMe₃) → O–AlH₂(NMe₃)* + H₂), at about 10^4 s⁻¹. Its calculated uptake is within tenfold on the two by all 3 methods. It's over 1 s⁻¹ on both by all 3 methods."}}}